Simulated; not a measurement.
{"formula": "Zr3Mn2Ga6", "space_group": "Pmmn", "property": "vacancy", "of": {"defect": "Ga vacancy", "site": ["Ga", "4f", 0.0083, 0.25, 0.5498], "charge": 0}, "method": {"name": "r²SCAN supercell, relaxed in a fixed cell", "program": "dft", "known_error": "In 25 pure metals the vacancy's energy was 0.3 eV from the measured one on average and up to 1.1 eV off; no alloy or metallic compound was checked, and of magnetic compounds only two oxides, whose O vacancies were 0.3 and 0.9 eV too high."}, "notes": ["It is in an antiferromagnetic supercell of 88 atoms that repeats every 11.7 Å.", "In the compound the chemical potential of Ga is at most its element's, and wherever it is lower, the vacancy costs less by as much.", "An element's sites are numbered in the order in which the structure lists them.", "The remaining notes are on the crystal's structure and ground state.", "r²SCAN can give a metal moments that are too large, or that the real one lacks, and can choose the wrong order."], "caution": "The crystal's structure or ground state is in some doubt; see the notes after the results.", "structure": {"origin_choice": 2, "cell": {"a": 5.476, "b": 8.778, "c": 7.775}, "sites": [["Zr", "2a", 0.25, 0.25, 0.2319], ["Zr", "4e", 0.25, 0.5299, 0.6432], ["Mn", "4c", 0, 0, 0], ["Ga", "2a", 0.25, 0.25, 0.8698], ["Ga", "2b", 0.25, 0.75, 0.9215], ["Ga", "4e", 0.25, 0.5617, 0.2691], ["Ga", "4f", 0.0083, 0.25, 0.5498]], "relaxed_in": "r²SCAN", "starting_structure": "a calculated one from the Materials Project"}, "values": {"formation_energy_with_its_atom_put_in_its_element_eV": 1.58, "the_same_with_no_atom_moved_eV": 1.83, "element_as": "α-Ga (space group Cmce)", "change_of_net_moment_muB": 0.0}, "ground_state": {"method": "r²SCAN", "program": "dft", "energy_above_hull_meV_per_atom": 0, "magnetic_order": "antiferromagnetic"}, "notes_on_the_results": {"notes": ["Of the sites that DFT relaxed, the cheapest is Ga4.", "Relaxing moves the nearest atoms: 5 Ga by 0.02 to 0.16 Å inwards; 5 Zr by 0.01 Å inwards on average.", "A learned potential (PET-OMat) gave DFT its first guesses, and found no other low minimum by pushing the atoms around this vacancy. Also relaxed: another Ga4, 0.08 eV higher (its largest move is Ga's 0.15 Å); Ga3, 0.19 eV higher (its largest move is Ga's 0.21 Å); another Ga3, 0.45 eV higher (its largest move is Ga's 0.21 Å); Ga1, 0.65 eV higher; another Ga1, 0.76 eV higher. Part of that comparison is only on the relaxation's coarser k-points. Further sites were relaxed only with that potential, which puts Ga2 and another Ga2 higher, though it can misrank them.", "The remaining notes are on the crystal's structure and ground state.", "A non-collinear magnetic order, of which none was calculated, is likely to be lower.", "In its magnetic order, a distortion shifts atoms by up to 0.04 Å, which is averaged out in the structure that is given."]}, "run_times": {"this_property": ["The learned potential PET-OMat, relaxations of a supercell with a vacancy (87 atoms, 8 defect positions): 36 s on 16 vCPUs (AMD EPYC).", "r²SCAN relaxation in a fixed cell, 7 runs (16 k-points, spin-polarised): from 1.8 min to 4.8 min (both of those: 87 atoms, 5 steps) on 16 vCPUs, summing to 26 min.", "r²SCAN single point, 10 runs (spin-polarised): from 24 s (44 atoms, 32 k-points) to 12 min (87 atoms, 96 k-points) on 16 vCPUs, summing to 44 min.", "Together these used 19 vCPU-hours.", "Its runs, timed or not, include those on the perfect crystal, but not any shared ones behind its element's energy."]}}